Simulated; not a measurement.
{"formula": "Ag2AuAl", "space_group": "P4/nmm", "property": "Bader charges", "method": {"name": "r²SCAN, with Bader's analysis of the density", "program": "our DFT code", "known_error": "In our tests on over 100 crystals, our DFT code's and VASP's mean charges of an element differed by 0.01 e in the median, and by about 0.3 e at most, in perchlorates, where our DFT code's match a calculation with all the electrons."}, "notes": ["Sites are numbered by element in the order of the structure's list, and are given only where an element's atoms differ by 0.05 e or more.", "A Bader charge is not an oxidation state: in a salt it's usually smaller, and in an alloy it also counts how the atoms share the space.", "Our own script averages the atoms' charges, and gives any maximum of the density on a bond between two like atoms of a non-metal or metalloid to those atoms.", "Electrons between the atoms, as in an electride, count as an atom's unless the density has a maximum there.", "The values leave out spin–orbit coupling."], "values": {"mean_charges_e": {"Ag": -0.09, "Au": -1.6, "Al": 1.78}, "charges_of_unlike_sites_e": {"Ag1": 0.07, "Ag2": -0.25}, "mean_basin_volumes_Å3": {"Ag": 17.4, "Au": 24.7, "Al": 7.2}}, "structure": {"origin_choice": 2, "cell": {"a": 4.292, "c": 7.252}, "sites": [["Ag", "2a", 0.75, 0.25, 0], ["Ag", "2c", 0.25, 0.25, 0.257], ["Au", "2c", 0.25, 0.25, 0.7112], ["Al", "2b", 0.75, 0.25, 0.5]], "relaxed_in": "r²SCAN", "starting_structure": "a calculated one from the Alexandria database"}, "ground_state": {"method": "r²SCAN", "program": "our DFT code", "energy_above_hull_meV_per_atom": 44, "magnetic_order": "none"}, "run_times": {"this_property": ["Our DFT code, r²SCAN single point with Bader charges (8 atoms, 640 k-points): 20 s on 4 vCPUs (AMD EPYC)."]}}